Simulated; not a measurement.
{"formula": "LiInCr4S8", "space_group": "F-43m", "property": "relaxed structure and formation energy", "method": {"name": "r²SCAN", "program": "dft", "known_error": "On compounds other than oxides and halides in our tests, it missed measured formation enthalpies by 0.06 eV per atom and volumes by 1.6% on average. Its competing phases and elements may have used any of our builds. Put on one zero, their energies agreed within 0.13 meV per atom in nine of ten, but about one magnetic run in fifty ended in another state."}, "notes": ["A learned potential took the relaxation's first steps, and DFT finished it. No distortion of lower symmetry was looked for, except any that an order of spins or orbitals brings, so the crystal may be unstable against one.", "The hull is built from a list of measured and predicted phases of these elements, in the same method. Most of those were relaxed by a learned potential and then loosely by DFT, which in a few left the potential's cell as it was.", "In our tests the cohesive energies of 22 transition metals missed by 0.4 eV per atom on average, and a compound carries its elements' errors in proportion.", "A label such as S1 counts that element's sites, in the structure's order.", "The relaxed crystal is itself among the listed phases, one from the Materials Project.", "r²SCAN can choose the wrong magnetic order, or give one to a crystal that really has none."], "caution": "Some of these results are doubtful; see the notes after them.", "values": {"formation_energy_eV_per_atom": -1.101, "energy_above_hull_meV_per_atom": 0, "cohesive_energy_eV_per_atom": 4.07, "band_gap_eV": 0.97, "gap_is_direct": false, "least_direct_gap_eV": 1.25, "density_g_per_cm3": 3.68, "volume_Å3_per_atom": 18.88, "magnetic_order": "ferromagnetic", "kind_of_order_is_decided_in_this_method": true, "net_moment_μB_per_formula_unit": 12.0, "dimensions_of_bonding": 3, "is_polar": false, "nearest_neighbours_Å": {"Cr–S": 2.38, "Li–S": 2.42, "In–S": 2.46}, "neighbours": {"Li": "4 S at 2.42 Å [LiS₄ tetrahedron]", "In": "4 S at 2.46 Å [InS₄ tetrahedron]", "Cr": "6 S (3 at 2.38 and 3 at 2.46 Å) [CrS₆ octahedron, angles 81 to 96°]", "S1": "1 In at 2.46 Å and 3 Cr at 2.46 Å", "S2": "3 Cr at 2.38 Å and 1 Li at 2.42 Å"}, "shortest_distances_of_other_pairs_Å": {"Cr–Cr": 3.47}, "lowest_mixture_of_other_formulas": [{"formula": "Cr2S3", "space_group": "R-3", "share_of_atoms": 0.571, "formation_energy_eV_per_atom": -1.044, "structure_is_from": "the Materials Project"}, {"formula": "LiCrS2", "space_group": "P-3m1", "share_of_atoms": 0.229, "formation_energy_eV_per_atom": -1.299, "structure_is_from": "the Materials Project"}, {"formula": "LiIn5S8", "space_group": "F-43m", "share_of_atoms": 0.2, "formation_energy_eV_per_atom": -0.883, "structure_is_from": "OQMD"}], "energy_above_that_mixture_meV_per_atom": -31}, "structure": {"cell": {"a": 10.188}, "sites": [["Li", "4a", 0, 0, 0], ["In", "4c", 0.25, 0.25, 0.25], ["Cr", "16e", 0.6295, 0.6295, 0.6295], ["S", "16e", 0.3892, 0.3892, 0.3892], ["S", "16e", 0.863, 0.863, 0.863]], "relaxed_in": "r²SCAN", "before_relaxation": {"source": "a calculated one from the Materials Project", "space_group": "F-43m", "cell": {"a": 10.227}, "sites": [["Li", "4a", 0, 0, 0], ["In", "4c", 0.25, 0.25, 0.25], ["Cr", "16e", 0.6297, 0.6297, 0.6297], ["S", "16e", 0.3904, 0.3904, 0.3904], ["S", "16e", 0.8625, 0.8625, 0.8625]]}}, "notes_on_the_results": {"notes": ["Through its 4 S, Li shares corners with 12 Cr. Through its 4 S, In shares corners with 12 Cr. Through its 6 S, Cr shares edges with 6 Cr, and corners with 3 Li and 3 In.", "The formation energy is relative to bcc Li, tetragonal In, antiferromagnetic bcc Cr and orthorhombic S₈.", "Learned potentials relaxed some other structures of this formula and put them higher, and DFT didn't calculate them. The nearest is in space group R3m, and is estimated to lie about 110 meV per atom higher.", "The gap depends on the magnetic order: on the k-points of the final runs in r²SCAN, an order with opposed spins at +5.9 meV per Cr has a gap about 0.7 eV wider than the given order's.", "The band gap runs from the top of the valence bands at a point near k = (0.53, 0.53, 0) in the majority spin to the bottom of the conduction bands at Γ in the other. The least direct gap within one spin lies at Γ. Here k is in the reciprocal axes of the conventional cell.", "Without a U, the gap in r²SCAN of a compound with moments on an open d shell can be several times too narrow."]}, "run_times": {"relaxation_and_ground_state": ["The learned potential PET-OMat, first guess at the structure, which DFT may not use (14 atoms): 9 s on 4 vCPUs (Intel Xeon).", "r²SCAN single point, 9 runs: from 11 s (14 atoms, 4×4×4 k-mesh, light settings) to 28 s (14 atoms, 6×6×6 k-mesh, spin-polarised) on 4 vCPUs (Intel Xeon), summing to 2.9 min.", "r²SCAN single point, 3 runs (28 atoms, spin-polarised): from 20 s (32 k-points, light settings) to 37 s (108 k-points) on 16 vCPUs (Intel Xeon), summing to 85 s.", "r²SCAN relaxation, 2 runs (spin-polarised): 9 s (14 atoms, 4×4×4 k-mesh, 6 steps) and 21 s (28 atoms, 36 k-points, 5 steps) on 16 vCPUs (Intel Xeon).", "r²SCAN single point with band energies (14 atoms, 6×6×6 k-mesh, bands at 33 k-points, spin-polarised): 17 s on 16 vCPUs (Intel Xeon).", "r²SCAN single point with band energies (14 atoms, 6×6×6 k-mesh, bands at 11 k-points, spin-polarised): 29 s on 4 vCPUs (Intel Xeon).", "Together these used 49 vCPU-minutes."]}}